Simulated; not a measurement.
{"material": "amorphous Ba₃₇Pb₂₃Te₄₀ oxide", "family": "optical oxide films and glasses", "design": {"base": "Pb", "second": "Te", "second_percent": 40, "third": "Ba", "third_percent": 37, "fourth": null, "fourth_percent": 0}, "nominal_atomic_percent": {"Ba": 15.42, "O": 58.33, "Pb": 9.58, "Te": 16.67}, "method": "One cell of this glass, which learned potentials quenched from the melt and DFT then relaxed. One cell's values scatter about the glass's. Springs kept the hot anions from pairing. So fast a quench leaves more disorder than a real glass has, and the composition may really crystallise or unmix. VASP then calculated the cells in r²SCAN+rVV10 at one k-point, without spin. A cell counts as relaxed if no force is over 0.15 eV/Å. A learned potential proposes how the ions follow a strain or a field, and directions in which it slides are pinned. That can leave one cell's modulus a fifth too high. The moduli are Voigt's averages, an upper bound. Neighbours are counted within 1.32 times the cation's usual distance to its three nearest anions, and their means are over the cations. The mean bond length averages each kind of bond's median. The formation energy is from the elements' crystals and molecules, whose runs had their own cutoff and k-meshes, with no correction. The electrons' responses are plain r²SCAN's. The spectrum is of independent electrons on a finer mesh, with the empty bands raised by HSE06's shift. Tauc's line is fitted where α is 30,000 to 200,000 per cm, and no gap is given where it ends well below the cells' lowest transitions. The index is at 633 nm, from ε∞ in a finite field, with that spectrum's dispersion.", "check_against_measurements": {"summary": "Against measurements on dense films and bulk glasses of oxides and oxynitrides, this method's mean error, and its root-mean-square error in a change, were: density 1% low and 5% (45 cases); Young's modulus 18% low and 21% (29 cases); index 1% high and 3% (34 cases); dielectric constant κ 3% low and 37% (76 cases); Tauc gap 13% low and 23% (31 cases, and 1 with no value). Over amorphous materials of all sorts, they were 1% high and 2% for 50 bond lengths, and 1% high and 13% for 53 coordination numbers. No formation energy or thermal conductivity was compared.", "properties": {"density": {"bar": "met", "least_change_taken_as_resolved": "12%"}, "Young's modulus": {"bar": "missed, with an error in a change of 21% (23% among films), against a bar of 11% and 64% for predicting no change", "least_change_taken_as_resolved": "26%"}, "refractive index": {"bar": "missed, with an error in a change of 4.1% among films, against a bar of 3.5% and 19% for predicting no change", "least_change_taken_as_resolved": "7%"}, "dielectric constant κ": {"bar": "missed, with an error in a change of 37% (45% among films), against a bar of 15% and 90% for predicting no change", "least_change_taken_as_resolved": "57%"}, "Tauc gap": {"bar": "missed, with an error in a change of 23%, against a bar of 9% and 39% for predicting no change", "least_change_taken_as_resolved": "26%"}, "mean bond length": {"bar": "missed, with an error in a change of 2.7% among films, against a bar of 2% and 22% for predicting no change", "least_change_taken_as_resolved": "4%"}, "mean coordination number": {"bar": "missed, with an error in a change of 13% (15% among films), against a bar of 10% and 69% for predicting no change", "least_change_taken_as_resolved": "17%"}}}, "atoms_in_the_cell": {"Ba": 16, "O": 60, "Pb": 10, "Te": 17}, "density_g_per_cm3": 5.758, "youngs_modulus_gpa": 28.91, "mean_coordination": 4.651, "mean_bond_length_angstrom": 2.433, "formation_energy_ev_per_atom": -1.855, "bulk_modulus_gpa": 24.881, "shear_modulus_gpa": 11.065, "failures": [], "structure_from_the_learned_potential": {"cubic_cell_side_angstrom": 12.972, "positions_angstrom": {"Ba": [[5.474, 11.791, 9.947], [6.0, 3.305, 2.438], [2.617, 2.741, 0.664], [1.034, 5.97, 10.199], [2.698, 11.496, 0.029], [11.753, 12.576, 11.932], [1.104, 10.308, 9.675], [11.678, 1.514, 3.211], [9.294, 2.49, 12.714], [7.656, 5.377, 6.032], [7.326, 6.161, 12.199], [6.268, 9.292, 1.912], [4.258, 6.224, 4.381], [10.051, 7.679, 1.946], [7.601, 0.34, 3.976], [12.437, 1.862, 7.795]], "O": [[4.988, 11.518, 1.164], [12.203, 6.134, 1.907], [5.068, 7.001, 0.406], [11.344, 8.392, 12.578], [9.067, 5.122, 1.076], [7.407, 2.333, 5.869], [3.454, 9.966, 11.05], [9.154, 5.833, 8.331], [2.857, 12.441, 10.462], [5.858, 11.366, 4.15], [10.077, 12.361, 3.973], [4.283, 8.806, 3.754], [6.821, 1.226, 10.738], [9.018, 4.348, 10.803], [12.25, 5.248, 12.076], [9.812, 0.787, 10.71], [4.374, 1.664, 12.122], [10.983, 10.677, 6.214], [8.321, 8.153, 10.567], [8.113, 11.72, 9.439], [11.462, 3.406, 1.248], [8.816, 2.602, 2.498], [5.429, 9.119, 9.351], [5.912, 0.77, 2.034], [5.034, 6.41, 7.033], [0.297, 10.468, 12.384], [10.418, 12.925, 8.124], [6.662, 10.839, 12.295], [9.501, 7.176, 4.827], [6.272, 4.054, 7.988], [11.612, 0.493, 5.791], [1.425, 2.298, 2.977], [2.058, 7.369, 3.657], [0.425, 9.36, 7.354], [2.197, 9.621, 1.801], [6.833, 8.128, 5.066], [2.503, 11.231, 7.601], [10.749, 0.291, 1.141], [5.375, 4.083, 5.099], [7.705, 4.993, 3.476], [6.645, 3.334, 12.725], [0.053, 2.937, 5.366], [7.854, 11.779, 1.679], [1.301, 0.852, 12.319], [1.957, 4.812, 4.372], [0.782, 6.61, 6.897], [0.238, 0.247, 9.826], [8.179, 8.306, 0.461], [2.761, 7.894, 9.263], [12.217, 7.666, 9.586], [11.353, 4.052, 9.042], [8.646, 9.447, 3.375], [2.165, 1.19, 7.985], [0.233, 9.16, 4.167], [3.948, 4.863, 1.879], [3.016, 5.128, 12.217], [5.997, 6.302, 9.708], [5.136, 1.46, 4.499], [1.234, 7.85, 11.988], [4.834, 12.942, 7.685]], "Pb": [[2.304, 8.172, 6.971], [10.609, 6.915, 10.908], [8.688, 9.868, 11.958], [10.114, 11.361, 1.986], [0.216, 10.852, 5.713], [4.314, 12.622, 3.236], [11.798, 7.731, 7.443], [0.205, 6.405, 4.548], [5.219, 9.809, 5.535], [7.368, 7.97, 8.689]], "Te": [[0.143, 8.755, 0.229], [5.554, 2.472, 6.078], [6.514, 12.476, 0.495], [1.843, 1.024, 10.449], [4.956, 5.265, 8.505], [3.374, 6.266, 0.717], [2.214, 9.277, 3.639], [8.629, 8.796, 5.118], [9.344, 4.396, 2.781], [12.735, 4.72, 0.826], [3.123, 12.878, 6.965], [5.716, 2.639, 11.234], [9.474, 4.098, 9.0], [4.165, 8.336, 10.508], [10.142, 12.341, 6.035], [1.788, 2.972, 4.703], [8.816, 0.434, 9.157]]}}, "structure_relaxed_by_dft": {"cubic_cell_side_angstrom": 12.873, "positions_angstrom": {"Ba": [[5.357, 11.706, 9.869], [6.012, 3.332, 2.468], [2.781, 2.62, 0.691], [0.986, 5.84, 10.049], [2.63, 11.366, 0.042], [11.581, 12.368, 11.762], [1.101, 10.157, 9.582], [11.596, 1.448, 3.139], [9.228, 2.452, 12.588], [7.656, 5.45, 5.936], [7.26, 6.112, 12.128], [6.172, 9.199, 1.938], [4.219, 6.218, 4.341], [10.002, 7.62, 1.99], [7.522, 0.344, 3.898], [12.276, 1.828, 7.763]], "O": [[4.899, 11.419, 1.188], [12.163, 6.071, 1.827], [5.012, 6.918, 0.494], [11.239, 8.323, 12.524], [9.053, 5.051, 1.023], [7.398, 2.311, 5.784], [3.409, 9.856, 10.976], [9.118, 5.839, 8.239], [2.765, 12.324, 10.383], [5.751, 11.326, 4.191], [9.984, 12.259, 3.903], [4.197, 8.752, 3.797], [6.879, 1.26, 10.635], [8.882, 4.304, 10.666], [12.171, 5.064, 11.948], [9.757, 0.851, 10.519], [4.322, 1.601, 11.755], [10.891, 10.615, 6.124], [8.307, 8.084, 10.517], [8.032, 11.618, 9.45], [11.366, 3.368, 1.287], [8.794, 2.569, 2.494], [5.403, 9.063, 9.303], [5.766, 0.817, 1.973], [5.104, 6.427, 6.954], [0.307, 10.31, 12.274], [10.256, 12.749, 8.017], [6.538, 10.71, 12.213], [9.479, 7.273, 4.828], [6.343, 4.092, 7.927], [11.395, 0.565, 5.73], [1.466, 2.276, 2.98], [1.885, 7.419, 3.952], [0.452, 9.277, 7.181], [2.269, 9.45, 1.807], [6.794, 8.102, 4.961], [2.699, 11.035, 7.609], [10.633, 0.284, 1.043], [5.403, 4.096, 5.077], [7.763, 5.014, 3.411], [6.506, 3.279, 12.638], [0.068, 2.928, 5.336], [7.743, 11.722, 1.641], [1.288, 0.89, 12.234], [2.015, 4.716, 4.461], [0.739, 6.47, 6.927], [0.185, 0.244, 9.773], [8.113, 8.23, 0.509], [2.792, 7.751, 9.221], [12.148, 7.693, 9.529], [11.298, 4.113, 8.996], [8.58, 9.475, 3.336], [2.056, 1.048, 7.833], [0.169, 9.553, 3.854], [3.89, 4.803, 1.928], [3.052, 5.016, 12.145], [5.98, 6.289, 9.636], [5.068, 1.504, 4.494], [1.195, 7.662, 11.941], [4.809, 0.099, 7.658]], "Pb": [[2.315, 8.049, 6.906], [10.549, 6.855, 10.856], [8.602, 9.8, 11.909], [10.022, 11.24, 1.938], [0.217, 10.916, 5.669], [4.218, 12.556, 3.245], [11.668, 7.713, 7.399], [0.184, 6.082, 4.691], [5.158, 9.732, 5.571], [7.371, 7.97, 8.622]], "Te": [[0.144, 8.623, 0.26], [5.566, 2.493, 6.06], [6.391, 12.364, 0.468], [1.794, 1.018, 10.372], [4.986, 5.267, 8.402], [3.318, 6.171, 0.736], [2.136, 9.294, 3.654], [8.544, 8.857, 5.082], [9.374, 4.346, 2.72], [12.681, 4.617, 0.804], [3.144, 12.699, 6.888], [5.712, 2.646, 11.051], [9.424, 4.103, 8.892], [4.169, 8.247, 10.459], [9.99, 12.244, 5.964], [1.817, 2.866, 4.726], [8.673, 0.426, 9.055]]}}, "run_times": ["melt and quench on the learned potential PET-MAD-S 1.6 (with VASP's single points, to correct its pressure), 6 runs (99 to 103 atoms): 9,876 to 20,886 s each on 4 vCPUs (AMD EPYC).", "r²SCAN+rVV10 relaxation in VASP, 6 runs (99 to 103 atoms): 891 to 5,256 s each on 16 vCPUs (AMD EPYC, Intel Xeon).", "r²SCAN response to a field in VASP, 4 runs (99 to 103 atoms): 1,774 to 4,407 s each on 16 vCPUs (AMD EPYC, Intel Xeon).", "r²SCAN+rVV10 force constants in VASP, 4 runs (99 to 103 atoms): 548 to 1,411 s each on 16 vCPUs (AMD EPYC, Intel Xeon).", "r²SCAN+rVV10 elastic constants in VASP, 6 runs (99 to 103 atoms): 931 to 4,022 s each on 16 vCPUs (AMD EPYC, Intel Xeon).", "HSE06 levels in VASP, 4 runs (99 to 103 atoms): 317 to 628 s each on 16 vCPUs (AMD EPYC, Intel Xeon).", "r²SCAN optical spectrum in VASP, 4 runs (99 to 103 atoms): 808 to 1,559 s each on 16 vCPUs (AMD EPYC, Intel Xeon).", "r²SCAN response to a field in VASP (again, by damped steps, as the Born charges had missed their sum rule) (103 atoms): 3,589 s on 16 vCPUs (AMD EPYC)."]}